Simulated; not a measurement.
{"formula": "CsNO3", "space_group": "P3_1", "property": "relaxed structure and ground state", "method": {"name": "PBEsol", "program": "dft", "in_general": "The crystal is relaxed with density functional theory in a plane-wave PAW code, using PBEsol, a GGA functional, with spin. DFT starts from a learned potential's guess (PET-MAD or PET-OMat) where that lies near the starting structure, and from the starting structure too where the guess goes far. A few collinear magnetic orders are tried wherever a moment survives, and the relaxation keeps the starting symmetry unless such an order lowers it. All this is at 0 K, for perfectly ordered crystals, without zero-point energy, spin–orbit coupling, a Hubbard U or long-range dispersion forces."}, "structure": {"cell": {"a": 10.832, "c": 7.671}, "sites": [["Cs", "3a", 0.097, 0.2198, 0], ["Cs", "3a", 0.1107, 0.5551, 0.3491], ["Cs", "3a", 0.4462, 0.2305, 0.3725], ["N", "3a", 0.095, 0.8946, 0.1364], ["N", "3a", 0.1335, 0.596, 0.8236], ["N", "3a", 0.465, 0.2241, 0.9019], ["O", "3a", 0.0184, 0.2404, 0.432], ["O", "3a", 0.0635, 0.8127, 0.2646], ["O", "3a", 0.0741, 0.4657, 0.7931], ["O", "3a", 0.0988, 0.6437, 0.9526], ["O", "3a", 0.1108, 0.1068, 0.3763], ["O", "3a", 0.231, 0.6832, 0.7231], ["O", "3a", 0.416, 0.304, 0.9376], ["O", "3a", 0.4237, 0.1445, 0.7709], ["O", "3a", 0.5587, 0.2234, 0.0001]], "relaxed_in": "PBEsol", "starting_structure": "a calculated one from the Materials Project", "before_relaxation": {"space_group": "P3_1", "cell": {"a": 10.846, "c": 7.681}, "sites": [["Cs", "3a", 0.099, 0.2217, 0], ["Cs", "3a", 0.1089, 0.5537, 0.3512], ["Cs", "3a", 0.4451, 0.2305, 0.3765], ["N", "3a", 0.0977, 0.8997, 0.1348], ["N", "3a", 0.136, 0.5983, 0.8257], ["N", "3a", 0.4677, 0.2278, 0.9083], ["O", "3a", 0.0091, 0.2324, 0.4275], ["O", "3a", 0.0718, 0.8179, 0.2624], ["O", "3a", 0.0745, 0.4668, 0.8003], ["O", "3a", 0.103, 0.6503, 0.9523], ["O", "3a", 0.1097, 0.1049, 0.3781], ["O", "3a", 0.2337, 0.6821, 0.7225], ["O", "3a", 0.4222, 0.3107, 0.9466], ["O", "3a", 0.4229, 0.1486, 0.7768], ["O", "3a", 0.561, 0.224, 0.0044]]}}, "values": {"volume_Å3_per_atom": 17.32, "density_g_per_cm3": 3.74, "formation_energy_eV_per_atom": -1.116, "band_gap_eV": 3.41, "least_direct_gap_eV": 3.44, "magnetic_order": "none"}, "notes_on_the_results": {"notes": ["Relaxed CsNO₃: space group P3_1, 45 atoms in the primitive cell, 17.32 Å³ per atom, 3.74 g/cm³", "Neighbours: Cs1 has 12 O at 3.10 to 3.54 Å. Cs2 and Cs3 have 11 O at 3.10 to 3.51 Å [more O from 3.61 Å]. N1, N2 and N3 have 3 O at 1.25 to 1.27 Å. O1, O2, O4, O5, O6, O8 and O9 have 1 N at 1.25 to 1.27 Å and 4 Cs at 3.10 to 3.54 Å. O3 and O7 have 1 N at 1.25 Å and 3 Cs at 3.12 to 3.51 Å. The shortest Cs–N distance is 3.59 Å.", "Formation energy: −1.116 eV per atom, from bcc Cs (space group Im-3m), N₂ molecules and O₂ molecules.", "Magnetism: no moments survive from a start with parallel spins.", "Band gap (PBEsol): 3.41 eV, indirect, from Γ to L. The least direct gap is 3.44 eV, at L."]}, "run_times": {"this_calculation": ["The learned potential PET-MAD, first guess at the structure, which DFT may not use (45 atoms): 22 s on 4 vCPUs (Intel Xeon).", "PBEsol single point (45 atoms, 12 k-points, spin-polarised): 57 s on 4 vCPUs (Intel Xeon).", "PBEsol single point (45 atoms, 48 k-points): 24 s on 16 vCPUs (AMD EPYC).", "PBEsol relaxation (45 atoms, 12 k-points, 5 steps): 14 s on 16 vCPUs (Intel Xeon).", "PBEsol single point with band energies, 2 runs (45 atoms, 12 k-points): 11 s (bands at 12 k-points) and 31 s (bands at 16 k-points) on 16 vCPUs.", "Together these used 27 vCPU-minutes."]}}